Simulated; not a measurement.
{"formula": "LiYSe2", "space_group": "R-3m", "property": "orbital make-up of the electronic states", "method": {"name": "r²SCAN, with Löwdin's projections of the states", "program": "our DFT code", "known_error": "In our tests on 61 crystals, our DFT code and VASP agreed within 0.05 eV on a centre and 1 point on a share nine times in ten, but another choice of orbitals often changes a share by 10 to 60% of itself, and typically moves a centre by 0.1 eV, or by 0.3 for an early metal's d and 0.7 for a metal's p."}, "notes": ["Our DFT code projects the states on free atoms' orbitals, made orthogonal by Löwdin's method, and our own script averages over energy, so counts and shares are approximate.", "A shell's centre is the mean energy of the middle 80% of its filled states, over all its element's atoms, and its marks are the means around their 10% and 90% points. Its count includes its share of the bonds, so a formally empty shell has one too.", "Energies are from the valence-band top, and states are counted down to −17 eV. A shell may have gaps between its marks, so its centre is a mean and needn't be a level. Weight in a distant band can pull a mark far out, and the centre too.", "The shares of the highest filled and the lowest empty state are means over any states that are degenerate with them. Those within 0.3 eV can differ, since a flatter band nearby can outweigh that state.", "The rest of the states lies in shells that aren't named, such as most elements' outer s, or in no orbital, as between the atoms. Most metals' empty p shells aren't projected on, so their neighbours' counts and shares take in part of that weight.", "The d shell of Y is wide enough to take in part of the neighbours' states, so its weight in the filled states can be too high.", "These states are calculated without spin–orbit coupling, which would split Se 4p.", "The remaining notes are on the crystal's structure and ground state.", "The gap in r²SCAN is typically 20 to 30% too narrow, by our tests."], "caution": "The crystal's structure or ground state is in some doubt; see the notes after the results.", "structure": {"cell": {"a": 4.063, "c": 19.479}, "sites": [["Li", "3a", 0, 0, 0], ["Y", "3b", 0, 0, 0.5], ["Se", "6c", 0, 0, 0.2506]], "relaxed_in": "r²SCAN", "starting_structure": "a calculated one from the Materials Project"}, "values": {"filled_shells": {"Y 4d": {"electrons_per_atom": 1.8, "centre_eV": null, "lower_mark_eV": null, "upper_mark_eV": -1.2}, "Se 4p": {"electrons_per_atom": 4.9, "centre_eV": -1.86, "lower_mark_eV": -3.1, "upper_mark_eV": -0.7}}, "shares_within_0.3_eV_of_the_valence_band_top_percent": {"Se 4p": 96, "Y 4d": 2, "the rest": 2}, "shares_within_0.3_eV_of_the_conduction_band_bottom_percent": {"Y 4d": 83, "Se 4p": 9, "the rest": 8}, "shares_of_the_highest_filled_state_percent": {"Se 4p": 98, "the rest": 2}, "shares_of_the_lowest_empty_state_percent": {"Y 4d": 85, "Se 4p": 7, "the rest": 8}}, "ground_state": {"method": "r²SCAN", "program": "our DFT code", "energy_above_hull_meV_per_atom": 0, "magnetic_order": "none"}, "notes_on_the_results": {"notes": ["Part of Y 4d lies far down, among the s bands, which pull its lower mark down to −10.7 eV, and can pull its centre too, which comes out at −2.89 eV, so neither is given as a value.", "The remaining notes are on the crystal's structure and ground state.", "Learned potentials relaxed some other structures of this formula and put them higher, and DFT didn't calculate them, so one may still be lower."]}, "run_times": {"this_property": ["Our DFT code, r²SCAN single point with density of states (4 atoms, 7×7×7 k-mesh, 16×16×16 k-mesh for the density of states): 17 s on 4 vCPUs (AMD EPYC)."]}}